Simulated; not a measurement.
{"formula": "CuInTeS", "space_group": "Cc", "property": "electric field gradients and quadrupole couplings", "method": {"name": "r²SCAN+rVV10", "program": "dft", "known_error": "In our tests on 74 crystals, 83 quadrupole couplings of various elements lay typically 10% from the measured ones, and within 25% four times in five, though small ones can be far off."}, "notes": ["The gradients are for atoms at rest. Vzz is the tensor's principal value of largest size. A coupling is the size of eQVzz/h, for the isotope's tabulated quadrupole moment Q (Stone, IAEA, INDC(NDS)-0833, 2021).", "Spin–orbit coupling is left out, which can move the gradients at and beside In and Te. In our tests it moved some heavy elements' by next to nothing, and Bi's in Bi₂Se₃ by over half.", "The remaining notes are on the crystal's structure and ground state.", "The ground state's two gaps alone don't show whether spin–orbit coupling has inverted the bands.", "r²SCAN+rVV10 puts Cu's and Ag's filled d levels too high, so such a compound's gap is typically 0.6 to 1.1 eV too narrow, and can close."], "caution": "Some of these results are doubtful; see the notes after them.", "structure": {"cell": {"a": 8.259, "b": 8.261, "c": 7.165, "beta": 125.06}, "sites": [["Cu", "4a", 0, 0.0969, 0], ["In", "4a", 0.0433, 0.3608, 0.5004], ["Te", "4a", 0.379, 0.1437, 0.2488], ["S", "4a", 0.4136, 0.3882, 0.7514]], "relaxed_in": "r²SCAN+rVV10", "starting_structure": "a calculated one from the Open Quantum Materials Database"}, "values": {"sites": {"Cu": {"Vzz_1e21_V_per_m2": -2.69, "asymmetry": 0.89, "Vzz_axis": "at 27° to its shortest bond (to S)", "isotope": "63Cu", "quadrupole_coupling_size_MHz": 14.3, "highest_NQR_line_MHz": 8.04}, "In": {"Vzz_1e21_V_per_m2": 1.25, "asymmetry": 0.24, "isotope": "115In", "quadrupole_coupling_size_MHz": 23.4, "highest_NQR_line_MHz": 3.87}, "Te": {"Vzz_1e21_V_per_m2": -27.3, "asymmetry": 0.34}, "S": {"Vzz_1e21_V_per_m2": -5.58, "asymmetry": 0.94, "isotope": "33S", "quadrupole_coupling_size_MHz": 9.37, "highest_NQR_line_MHz": 5.33}}}, "ground_state": {"method": "r²SCAN+rVV10", "program": "dft", "energy_above_hull_meV_per_atom": 23, "magnetic_order": "none"}, "notes_on_the_results": {"notes": ["By Löwdin's projections, Cu's d orbitals hold 9.82 electrons, and dxy + dx²−y² − (dxz + dyz)/2 − dz² is +0.02, with z along the axis of Vzz. These counts move charge from anions to cations, so they compare only between sites with like neighbours, and to about 0.03 electron. A positive imbalance makes Vzz more positive, but uneven p orbitals, which aren't counted, often outweigh it.", "Where the asymmetry is near 1, Vzz's sign and axis say little."]}, "run_times": {"this_property": ["r²SCAN+rVV10 single point with electric field gradients (8 atoms, 200 k-points): 29 s on 4 vCPUs (AMD EPYC).", "r²SCAN+rVV10 single point (8 atoms, 200 k-points): 32 s on 4 vCPUs (AMD EPYC).", "Together these used 4.1 vCPU-minutes."]}}